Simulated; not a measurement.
{"formula": "TlCeCr2O8", "space_group": "C2/m", "property": "band gap", "method": {"name": "HSE06, without phonons or spin–orbit coupling", "program": "dft", "known_error": "We have no test on such magnets, and in our tests on 44 magnetic insulators of 3d metals HSE06 missed the measured gap by 0.7 eV on average."}, "notes": ["Spin–orbit coupling, which is left out, may narrow this gap.", "In our tests on 202 insulators with thallium, it took 0.15 eV off the gap in the median, and up to 1.0.", "Coordinates of k are in the reciprocal axes of the conventional cell.", "The remaining notes are on the crystal's structure and ground state.", "r²SCAN+U can choose the wrong magnetic order, or give one to a crystal that really has none."], "caution": "The crystal's structure or ground state is in some doubt; see the notes after the results.", "values": {"band_gap_eV": 1.96, "gap_type": "direct", "valence_top_at": "zone-boundary point k = (0, 0, 0.5)", "conduction_bottom_at": "zone-boundary point k = (0, 0, 0.5)", "least_direct_gap_eV": 1.96, "band_gap_with_spin_orbit_eV": null, "sizes_of_the_largest_moments_within_atomic_spheres_μB": {"Ce": 0.95}}, "structure": {"cell": {"a": 8.95, "b": 5.873, "c": 8.352, "beta": 93.43}, "sites": [["Tl", "2a", 0, 0, 0], ["Ce", "2c", 0, 0, 0.5], ["Cr", "4i", 0.3853, 0, 0.7267], ["O", "4i", 0.2609, 0, 0.5732], ["O", "4i", 0.3076, 0, 0.894], ["O", "8j", 0.0104, 0.2673, 0.2856]], "relaxed_in": "r²SCAN+U (U = 1 eV on Ce and 1 eV on Cr)", "starting_structure": "a calculated one from the Alexandria database"}, "ground_state": {"method": "r²SCAN+U", "program": "dft", "energy_above_hull_meV_per_atom": 67, "band_gap_eV": 0.27, "band_gap_with_spin_orbit_eV": 0.22, "magnetic_order": "ferromagnetic", "kind_of_order_is_decided_in_this_method": false}, "notes_on_the_results": {"notes": ["Both edges belong to the majority spin.", "The valence bands are as high at the zone-boundary point k = (1, 0, −0.5), to within 0.01 eV.", "HSE06 was started in more than one way, since it can stay in whichever state of an open shell it begins with.", "The run that is given began from a filling of the orbitals that a search in PBEsol+U had found, with a U on the d or f orbitals in its semilocal first stage alone.", "It ends 4.7 meV per atom below the state that HSE06 reaches from r²SCAN+U's moments alone, on the same structure.", "HSE06 with spin–orbit coupling isn't set up here for magnets. The change that the coupling makes in r²SCAN+U would leave a gap of 1.91 eV, but what it does to this partly filled shell there needn't hold in HSE06.", "The remaining notes are on the crystal's structure and ground state.", "The crystal's relaxation moved far from the starting structure.", "The magnetic order is undecided, since the lowest states are too close to rank with confidence.", "The magnetic order is in doubt, since the runs that ranked the orders may have filled the orbitals differently."]}, "run_times": {"this_property": ["HSE06 single point with band energies, 3 runs (12 atoms, 32 k-points, spin-polarised): from 13 min to 17 min (both of those: bands at 4 k-points) on 16 vCPUs (Intel Xeon), summing to 43 min.", "PBEsol+U single point (12 atoms, 12 k-points, spin-polarised): 15 s on 4 vCPUs (Intel Xeon).", "PBEsol+U single point (12 atoms, 12 k-points, spin-polarised): 12 s on 16 vCPUs (Intel Xeon).", "PBEsol+U search for the lowest filling of the orbitals (12 atoms, 12 k-points, spin-polarised, light settings): 15 s on 4 vCPUs (Intel Xeon).", "Together these used 12 vCPU-hours."]}}